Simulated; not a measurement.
{"material": "amorphous Al₅₂B₃₅P₁₃ oxide", "family": "silicate glasses and oxynitrides", "design": {"base": "Al", "second": "B", "second_percent": 35, "third": "P", "third_percent": 13, "fourth": null, "fourth_percent": 0, "nitrogen": 0}, "nominal_atomic_percent": {"Al": 19.77, "B": 13.31, "O": 61.98, "P": 4.94}, "method": "One cell of this glass, which learned potentials quenched from the melt and DFT then relaxed. One cell's values scatter about the glass's. Springs kept the hot anions from pairing. So fast a quench leaves more disorder than a real glass has, and the composition may really crystallise or unmix. VASP then calculated the cells in r²SCAN+rVV10 at one k-point, without spin. A cell counts as relaxed if no force is over 0.15 eV/Å. A learned potential proposes how the ions follow a strain or a field, and directions in which it slides are pinned. That can leave one cell's modulus a fifth too high. The moduli are Voigt's averages, an upper bound. Neighbours are counted within 1.32 times the cation's usual distance to its three nearest anions, and their means are over the cations. The mean bond length averages each kind of bond's median. The formation energy is from the elements' crystals and molecules, whose runs had their own cutoff and k-meshes, with no correction. The electrons' responses are plain r²SCAN's. The spectrum is of independent electrons on a finer mesh, with the empty bands raised by HSE06's shift. Tauc's line is fitted where α is 30,000 to 200,000 per cm, and no gap is given where it ends well below the cells' lowest transitions. The index is at 633 nm, from ε∞ in a finite field, with that spectrum's dispersion.", "check_against_measurements": {"summary": "Against measurements on dense films and bulk glasses of oxides and oxynitrides, this method's mean error, and its root-mean-square error in a change, were: density 1% low and 5% (45 cases); Young's modulus 18% low and 21% (29 cases); index 1% high and 3% (34 cases); dielectric constant κ 3% low and 37% (76 cases); Tauc gap 13% low and 23% (31 cases, and 1 with no value). Over amorphous materials of all sorts, they were 1% high and 2% for 50 bond lengths, and 1% high and 13% for 53 coordination numbers. No formation energy or thermal conductivity was compared.", "properties": {"density": {"bar": "met", "least_change_taken_as_resolved": "12%"}, "Young's modulus": {"bar": "missed, with an error in a change of 21% (23% among films), against a bar of 11% and 64% for predicting no change", "least_change_taken_as_resolved": "26%"}, "refractive index": {"bar": "missed, with an error in a change of 4.1% among films, against a bar of 3.5% and 19% for predicting no change", "least_change_taken_as_resolved": "7%"}, "dielectric constant κ": {"bar": "missed, with an error in a change of 37% (45% among films), against a bar of 15% and 90% for predicting no change", "least_change_taken_as_resolved": "45%"}, "Tauc gap": {"bar": "missed, with an error in a change of 23%, against a bar of 9% and 39% for predicting no change", "least_change_taken_as_resolved": "26%"}, "mean bond length": {"bar": "missed, with an error in a change of 2.7% among films, against a bar of 2% and 22% for predicting no change", "least_change_taken_as_resolved": "4%"}, "mean coordination number": {"bar": "missed, with an error in a change of 13% (15% among films), against a bar of 10% and 69% for predicting no change", "least_change_taken_as_resolved": "17%"}}}, "atoms_in_the_cell": {"Al": 20, "B": 13, "O": 62, "P": 5}, "density_g_per_cm3": 2.681, "youngs_modulus_gpa": 93.777, "mean_coordination": 4.053, "mean_bond_length_angstrom": 1.653, "formation_energy_ev_per_atom": -2.87, "static_dielectric_constant": 5.796, "refractive_index": 1.581, "tauc_gap_ev": 6.967, "bulk_modulus_gpa": 73.978, "shear_modulus_gpa": 36.384, "electronic_dielectric_constant": 2.47, "hse06_gap_between_levels_at_gamma_ev": 6.459, "failures": [], "structure_from_the_learned_potential": {"cubic_cell_side_angstrom": 10.427, "positions_angstrom": {"Al": [[2.514, 8.882, 4.441], [1.842, 5.585, 8.347], [7.72, 8.851, 4.531], [3.266, 9.281, 9.559], [4.347, 9.652, 7.097], [0.314, 5.871, 2.391], [7.413, 0.265, 2.556], [4.841, 2.732, 6.758], [6.557, 0.809, 5.82], [10.184, 7.22, 10.034], [0.174, 7.543, 7.42], [5.667, 6.484, 3.116], [5.046, 1.669, 0.419], [10.123, 3.437, 7.722], [5.558, 7.413, 9.215], [8.054, 5.741, 8.106], [0.035, 4.05, 0.116], [2.539, 1.327, 8.758], [1.298, 0.852, 3.368], [8.17, 3.325, 5.864]], "B": [[6.976, 7.865, 6.781], [4.02, 2.049, 3.141], [0.036, 9.533, 5.328], [9.494, 1.512, 9.658], [1.774, 2.713, 7.086], [8.664, 0.95, 7.451], [5.083, 7.96, 5.388], [4.902, 4.011, 4.475], [5.75, 9.73, 0.356], [3.991, 5.589, 6.131], [2.693, 3.423, 10.226], [4.273, 4.961, 8.723], [6.314, 3.7, 9.245]], "O": [[6.419, 0.244, 1.126], [1.071, 2.055, 8.142], [7.302, 4.611, 9.185], [9.489, 7.056, 2.784], [4.618, 10.38, 10.261], [6.27, 2.615, 10.03], [9.723, 3.848, 1.96], [3.892, 8.9, 5.49], [1.016, 3.544, 6.397], [10.082, 0.963, 0.364], [7.146, 6.521, 2.21], [0.174, 8.914, 0.032], [6.073, 8.473, 0.099], [4.732, 2.19, 2.024], [3.107, 8.746, 2.819], [7.892, 8.887, 2.602], [0.623, 5.271, 4.073], [4.818, 6.682, 5.88], [5.888, 7.917, 4.185], [9.122, 2.128, 6.861], [0.039, 5.766, 0.617], [2.858, 5.487, 5.161], [0.199, 9.016, 6.57], [6.859, 0.076, 4.241], [2.94, 10.241, 8.034], [0.868, 10.196, 2.047], [8.6, 3.475, 4.183], [6.594, 2.597, 6.016], [4.738, 4.333, 5.849], [0.877, 6.128, 6.538], [4.925, 5.871, 9.499], [0.151, 2.116, 3.558], [3.474, 5.485, 7.512], [8.385, 1.714, 2.424], [0.434, 4.632, 8.81], [5.949, 8.755, 6.413], [5.439, 4.854, 3.625], [2.989, 4.558, 9.485], [1.296, 7.228, 8.808], [1.897, 6.651, 2.117], [1.259, 10.116, 4.741], [2.935, 1.267, 3.289], [9.053, 0.639, 8.73], [7.812, 0.156, 6.821], [8.741, 4.585, 6.941], [9.362, 9.597, 4.594], [9.308, 6.938, 8.466], [3.005, 8.116, 0.417], [1.95, 0.161, 10.203], [4.382, 8.425, 8.432], [8.578, 7.565, 0.476], [5.167, 3.824, 8.311], [3.107, 2.438, 7.202], [9.439, 2.856, 9.565], [6.822, 7.096, 7.919], [7.97, 7.705, 5.91], [4.45, 2.726, 4.3], [3.491, 2.294, 9.964], [1.595, 3.321, 0.538], [1.478, 7.509, 4.654], [5.044, 0.839, 6.71], [4.364, 6.775, 2.006]], "P": [[0.663, 10.221, 0.556], [1.447, 6.047, 5.081], [3.077, 7.558, 1.832], [9.319, 2.787, 3.016], [8.284, 7.482, 1.94]]}}, "structure_relaxed_by_dft": {"cubic_cell_side_angstrom": 10.421, "positions_angstrom": {"Al": [[2.511, 8.892, 4.426], [1.842, 5.599, 8.344], [7.706, 8.844, 4.512], [3.263, 9.265, 9.549], [4.352, 9.64, 7.089], [0.291, 5.851, 2.385], [7.41, 0.275, 2.545], [4.844, 2.726, 6.763], [6.55, 0.809, 5.81], [10.17, 7.228, 10.033], [0.179, 7.548, 7.416], [5.655, 6.471, 3.096], [5.043, 1.666, 0.421], [10.124, 3.425, 7.728], [5.567, 7.405, 9.205], [8.06, 5.739, 8.102], [0.028, 4.057, 0.11], [2.54, 1.32, 8.752], [1.296, 0.864, 3.387], [8.173, 3.326, 5.867]], "B": [[6.974, 7.85, 6.761], [4.026, 2.031, 3.163], [0.018, 9.534, 5.327], [9.485, 1.508, 9.66], [1.777, 2.704, 7.069], [8.657, 0.942, 7.445], [5.073, 7.96, 5.37], [4.928, 4.002, 4.483], [5.752, 9.725, 0.346], [3.985, 5.586, 6.125], [2.685, 3.427, 10.23], [4.269, 4.957, 8.723], [6.319, 3.692, 9.245]], "O": [[6.414, 0.253, 1.12], [1.072, 2.054, 8.143], [7.3, 4.615, 9.176], [9.464, 7.046, 2.771], [4.613, 10.375, 10.243], [6.273, 2.607, 10.033], [9.718, 3.868, 1.972], [3.888, 8.906, 5.479], [1.012, 3.534, 6.385], [10.091, 0.958, 0.363], [7.125, 6.53, 2.183], [0.184, 8.898, 0.082], [6.076, 8.466, 0.09], [4.71, 2.173, 2.027], [3.112, 8.722, 2.813], [7.885, 8.888, 2.585], [0.614, 5.285, 4.075], [4.804, 6.687, 5.874], [5.877, 7.911, 4.162], [9.121, 2.125, 6.859], [0.018, 5.768, 0.606], [2.851, 5.474, 5.152], [0.17, 9.021, 6.574], [6.853, 0.084, 4.228], [2.945, 10.23, 8.023], [0.897, 10.214, 2.055], [8.596, 3.469, 4.187], [6.6, 2.596, 6.027], [4.737, 4.332, 5.854], [0.888, 6.132, 6.54], [4.931, 5.866, 9.493], [0.149, 2.125, 3.548], [3.465, 5.484, 7.508], [8.383, 1.726, 2.415], [0.447, 4.627, 8.798], [5.954, 8.756, 6.398], [5.468, 4.844, 3.632], [2.985, 4.563, 9.486], [1.298, 7.243, 8.807], [1.862, 6.658, 2.1], [1.244, 10.111, 4.743], [2.939, 1.253, 3.346], [9.034, 0.636, 8.732], [7.804, 0.15, 6.808], [8.746, 4.585, 6.941], [9.34, 9.599, 4.583], [9.305, 6.941, 8.457], [3.019, 8.102, 0.418], [1.948, 0.145, 10.185], [4.387, 8.413, 8.422], [8.565, 7.576, 0.464], [5.163, 3.81, 8.311], [3.112, 2.427, 7.195], [9.434, 2.856, 9.563], [6.822, 7.085, 7.906], [7.956, 7.674, 5.873], [4.483, 2.707, 4.317], [3.483, 2.291, 9.964], [1.584, 3.333, 0.55], [1.497, 7.511, 4.662], [5.049, 0.837, 6.718], [4.326, 6.723, 2.013]], "P": [[0.675, 10.215, 0.569], [1.448, 6.05, 5.079], [3.063, 7.537, 1.828], [9.311, 2.796, 3.015], [8.267, 7.484, 1.925]]}}, "run_times": ["melt and quench on the learned potential PET-MAD-S 1.6 (with VASP's single points, to correct its pressure), 6 runs (100 atoms): 5,706 to 6,144 s each on 4 vCPUs (AMD EPYC).", "r²SCAN+rVV10 relaxation in VASP, 6 runs (100 atoms): 172 to 893 s each on 16 vCPUs (AMD EPYC, Intel Xeon).", "r²SCAN response to a field in VASP, 4 runs (100 atoms): 462 to 1,207 s each on 16 vCPUs (AMD EPYC, Intel Xeon).", "r²SCAN+rVV10 force constants in VASP, 4 runs (100 atoms): 312 to 633 s each on 16 vCPUs (AMD EPYC, Intel Xeon).", "r²SCAN+rVV10 elastic constants in VASP, 6 runs (100 atoms): 556 to 1,480 s each on 16 vCPUs (AMD EPYC, Intel Xeon).", "HSE06 levels in VASP, 4 runs (100 atoms): 106 to 156 s each on 16 vCPUs (AMD EPYC, Intel Xeon).", "r²SCAN optical spectrum in VASP, 4 runs (100 atoms): 340 to 713 s each on 16 vCPUs (AMD EPYC).", "r²SCAN response to a field in VASP (again, by damped steps, as the Born charges had missed their sum rule) (100 atoms): 1,550 s on 16 vCPUs (AMD EPYC)."]}